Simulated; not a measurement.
{"formula": "TiPtCu2", "space_group": "P2_1/m", "property": "relaxed structure and formation energy", "method": {"name": "r²SCAN", "program": "dft", "known_error": "On alloys and other crystals with few anions or none in our tests, it missed measured formation enthalpies by 0.05 eV per atom and volumes by 1.5% on average. Its competing phases and elements may have used any of our builds. Put on one zero, their energies agreed within 0.13 meV per atom in nine of ten, but about one magnetic run in fifty ended in another state."}, "notes": ["A learned potential took the relaxation's first steps, and DFT finished it. No distortion of lower symmetry was looked for, except any that an order of spins or orbitals brings, so the crystal may be unstable against one.", "The values with spin–orbit coupling rest on a further run, with no atom moved. All the others leave it out.", "The hull is built from a list of measured and predicted phases of these elements, in the same method. Most of those were relaxed by a learned potential and then loosely by DFT, which in a few left the potential's cell as it was.", "In our tests the cohesive energies of 22 transition metals missed by 0.4 eV per atom on average, and a compound carries its elements' errors in proportion.", "The states at the Fermi level are averaged over about 0.1 eV.", "A label such as Cu1 counts that element's sites, in the structure's order.", "The formation energy is relative to ω-Ti (lower in r²SCAN than its usual form), fcc Pt and fcc Cu.", "Our list of phases has no other structure of this formula, so none was compared."], "values": {"formation_energy_eV_per_atom": -0.472, "energy_above_hull_meV_per_atom": 40, "cohesive_energy_eV_per_atom": 5.01, "band_gap_eV": 0.0, "states_at_fermi_level_per_eV_per_atom": 0.65, "unenhanced_sommerfeld_coefficient_mJ_per_K2_per_mol_of_atoms": 1.54, "density_g_per_cm3": 11.3, "volume_Å3_per_atom": 13.6, "magnetic_order": "none", "formation_energy_with_spin_orbit_eV_per_atom": -0.466, "band_gap_with_spin_orbit_eV": 0.0, "states_at_fermi_level_with_spin_orbit_per_eV_per_atom": 0.63, "dimensions_of_bonding": 3, "is_polar": false, "nearest_neighbours_Å": {"Ti–Pt": 2.52, "Cu–Cu": 2.58}, "neighbours": {"Ti": "4 Pt (1 at 2.52, 2 at 2.64 and 1 at 2.73 Å) and 8 Cu at 2.58 to 2.78 Å [anticuboctahedron]", "Pt": "4 Ti (1 at 2.52, 2 at 2.64 and 1 at 2.73 Å), 6 Cu at 2.61 to 2.78 Å and 2 Pt at 2.77 Å [anticuboctahedron]", "Cu1": "4 Cu (1 at 2.58 and 3 at 2.62 Å), 4 Ti (1 at 2.58, 1 at 2.68 and 2 at 2.71 Å) and 4 Pt (1 at 2.72, 1 at 2.74 and 2 at 2.78 Å) [anticuboctahedron]", "Cu2": "6 Cu (1 at 2.58, 3 at 2.62 and 2 at 2.70 Å), 2 Pt at 2.61 and 2.65 Å and 4 Ti (1 at 2.69, 1 at 2.74 and 2 at 2.78 Å) [anticuboctahedron]"}, "shortest_distances_of_other_pairs_Å": {"Ti–Ti": 3.57}, "lowest_mixture_of_other_formulas": [{"formula": "TiPtCu", "space_group": "I4mm", "share_of_atoms": 0.75, "formation_energy_eV_per_atom": -0.682, "structure_is_by_analogy": true}, {"formula": "Cu", "share_of_atoms": 0.25}], "energy_above_that_mixture_meV_per_atom": 40}, "structure": {"cell": {"a": 4.637, "b": 4.462, "c": 5.259, "beta": 90.56}, "sites": [["Ti", "2e", 0.1546, 0.25, 0.2283], ["Pt", "2e", 0.6773, 0.25, 0.9936], ["Cu", "2e", 0.172, 0.25, 0.7197], ["Cu", "2e", 0.6647, 0.25, 0.4972]], "relaxed_in": "r²SCAN", "before_relaxation": {"source": "a calculated one from the Alexandria database", "space_group": "P2_1/m", "cell": {"a": 4.682, "b": 4.508, "c": 5.305, "beta": 90.67}, "sites": [["Ti", "2e", 0.1554, 0.25, 0.2259], ["Pt", "2e", 0.6768, 0.25, 0.9934], ["Cu", "2e", 0.1705, 0.25, 0.7197], ["Cu", "2e", 0.666, 0.25, 0.4969]]}}, "notes_on_the_results": {"notes": ["No lower state came from starting with parallel or opposed spins."]}, "run_times": {"relaxation_and_ground_state": ["The learned potential PET-MAD, first guess at the structure, which DFT may not use (8 atoms): 11 s on 4 vCPUs (AMD EPYC).", "r²SCAN single point, 7 runs (8 atoms): from 11 s (288 k-points, light settings) to 28 s (300 k-points, spin-polarised, light settings) on 4 vCPUs (AMD EPYC), summing to 2.3 min.", "r²SCAN single point, 5 runs: from 10 s (8 atoms, 784 k-points) to 20 s (16 atoms, 144 k-points, spin-polarised, light settings) on 16 vCPUs (AMD EPYC), summing to 82 s.", "r²SCAN relaxation (8 atoms, 336 k-points, 7 steps): 22 s on 16 vCPUs (AMD EPYC).", "r²SCAN single point with band energies (8 atoms, 420 k-points, bands at 525 k-points): 12 s on 16 vCPUs (AMD EPYC).", "r²SCAN single point with density of states (8 atoms, 200 k-points, 1,600-point k-mesh for the density of states): 15 s on 16 vCPUs (AMD EPYC).", "r²SCAN+SOC single point with density of states (8 atoms, 200 k-points, 1,600-point k-mesh for the density of states): 36 s on 16 vCPUs (AMD EPYC).", "Together these used 54 vCPU-minutes."]}}